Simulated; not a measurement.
{"formula": "Sc2Mg2Pd", "space_group": "I4/mmm", "property": "Bader charges", "method": {"name": "r²SCAN, with Bader's analysis of the density", "program": "our DFT code", "known_error": "In our tests on over 100 crystals, our DFT code's and VASP's mean charges of an element differed by 0.01 e in the median, and by about 0.3 e at most, in perchlorates, where our DFT code's match a calculation with all the electrons."}, "notes": ["A Bader charge is not an oxidation state: in a salt it's usually smaller, and in an alloy it also counts how the atoms share the space.", "Our own script averages the atoms' charges, and gives any maximum of the density on a bond between two like atoms of a non-metal or metalloid to those atoms.", "Electrons between the atoms, as in an electride, count as an atom's unless the density has a maximum there."], "values": {"mean_charges_e": {"Sc": 1.33, "Mg": -0.27, "Pd": -2.13}, "mean_basin_volumes_Å3": {"Sc": 14.0, "Mg": 24.2, "Pd": 29.2}}, "structure": {"cell": {"a": 3.321, "c": 19.149}, "sites": [["Sc", "4e", 0, 0, 0.4171], ["Mg", "4e", 0, 0, 0.1985], ["Pd", "2a", 0, 0, 0]], "relaxed_in": "r²SCAN", "starting_structure": "a calculated one from the Alexandria database"}, "ground_state": {"method": "r²SCAN", "program": "our DFT code", "energy_above_hull_meV_per_atom": 23, "magnetic_order": "none"}, "run_times": {"this_property": ["Our DFT code, r²SCAN single point with Bader charges (5 atoms, 1,125 k-points): 15 s on 4 vCPUs (AMD EPYC)."]}}